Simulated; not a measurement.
{"formula": "Li2Sn(OH)6", "space_group": "P2_1/c", "property": "refractive index and optical absorption", "method": {"name": "r²SCAN by independent particles, moved to HSE06's gap, without excitons, local fields, phonons or spin–orbit coupling", "program": "dft", "known_error": "In our tests on 54 crystals with direct gaps over 1.2 eV, it missed the refractive index measured below the gap by 3% on average, while Abbe numbers were about a quarter too high, and absorption near the edge was often only half the measured."}, "notes": ["The remaining notes are on the crystal's structure and ground state.", "The gap in r²SCAN is typically 20 to 30% too narrow, by our tests."], "values": {"refractive_index_at_long_wavelengths": 1.59, "electronic_permittivity": 2.54, "refractive_index_at_589_nm": 1.61, "refractive_index_at_589_nm_by_polarisation": {"along b": 1.6, "perpendicular to the ab plane": 1.6, "along a": 1.62}, "birefringence_at_long_wavelengths": 0.013, "birefringence_at_589_nm": 0.014, "abbe_number": 62, "onset_of_direct_absorption_at_1_per_μm_eV": 6.3, "onset_above_band_gap_eV": 0.38, "onset_of_direct_absorption_at_10_per_μm_eV": 6.9, "direct_absorption_at_589_nm_per_μm": 0, "efficiency_of_an_ideal_solar_cell_0.5_μm_thick_by_direct_absorption_percent": 0.0}, "structure": {"cell": {"a": 5.147, "b": 5.412, "c": 9.969, "beta": 113.88}, "sites": [["Li", "4e", 0.4434, 0.2438, 0.8447], ["Sn", "2a", 0, 0, 0], ["O", "4e", 0.0884, 0.2409, 0.8649], ["O", "4e", 0.2393, 0.7288, 0.9532], ["O", "4e", 0.387, 0.0911, 0.1645], ["H", "4e", 0.0565, 0.7425, 0.7349], ["H", "4e", 0.1575, 0.5627, 0.9314], ["H", "4e", 0.5003, 0.18, 0.1213]], "relaxed_in": "r²SCAN", "starting_structure": "a measured one from the Crystallography Open Database"}, "ground_state": {"method": "r²SCAN", "program": "dft", "energy_above_hull_meV_per_atom": 0, "magnetic_order": "none"}, "notes_on_the_results": {"notes": ["Every transition is moved up by 1.21 eV, which makes the least direct gap 5.92 eV, as in HSE06. That is also its band gap.", "The transition across r²SCAN's least direct gap, at Γ, is forbidden or nearly so: its Kane energy 2|p|²/m is under 0.01 eV. The first transition at that point whose mean Kane energy is 1 eV or more lies 0.37 eV higher.", "Direct absorption that is under 1 per μm, but can still matter in a thick piece, begins at the least direct gap of 5.92 eV.", "Some polarisation reaches 1 per μm at 6.26 eV, and at 6.54 eV all of them do, a spread of 0.27 eV. The first polarisation lies along b and the last at 41° from a, 90° apart.", "Up to 13 eV, the mean ε₂, smoothed, has peaks of 1.4 at 8.2 eV, 2.6 at 10.0 eV and 2.2 at 11.8 eV.", "The onsets share the error of HSE06's gap. In our tests on crystals other than halides to which it gave 4 to 6 eV, HSE06 missed 14 measured band gaps by 0.4 eV on average, nearly always too narrow, and 28 edges of absorption by as much, either way."]}, "run_times": {"this_property": ["HSE06 single point with band energies (30 atoms, 24 k-points, bands at 4 k-points): 12 s on 16 vCPUs (AMD EPYC).", "r²SCAN single point with independent-particle optics, 2 runs (30 atoms, 75 k-points): 8 s (1 k-point for the optics, 47 empty bands) and 88 s (67 empty bands) on 16 vCPUs (AMD EPYC).", "Together these used 29 vCPU-minutes."]}}